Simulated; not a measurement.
{"formula": "CuAl", "space_group": "I4_1/amd", "property": "orbital make-up of the electronic states", "method": {"name": "r²SCAN, with Löwdin's projections of the states", "program": "our DFT code", "known_error": "In our tests on 61 crystals, our DFT code and VASP agreed within 0.05 eV on a centre and 1 point on a share nine times in ten, but another choice of orbitals often changes a share by 10 to 60% of itself, and typically moves a centre by 0.1 eV, or by 0.3 for an early metal's d and 0.7 for a metal's p."}, "notes": ["Our DFT code projects the states on free atoms' orbitals, made orthogonal by Löwdin's method, and our own script averages over energy, so counts and shares are approximate.", "A shell's centre is the mean energy of the middle 80% of its filled states, over all its element's atoms, and its marks are the means around their 10% and 90% points. Its count includes its share of the bonds, so a formally empty shell has one too.", "Energies are from the Fermi level, and states are counted down to −12 eV, or −17 for Al 3p. A shell may have gaps between its marks, so its centre is a mean and needn't be a level. Weight in a distant band can pull a mark far out, and the centre too.", "Densities of states are of both spins, and are converged to about 5%, except beside narrow peaks and in dips. Those at the Fermi level are averaged over about 0.1 eV, so beside a steep edge they take in its tail."], "caution": "Some of these results are doubtful; see the notes after them.", "values": {"filled_shells": {"Cu 3d": {"electrons_per_atom": 9.7, "centre_eV": -4.1, "lower_mark_eV": -5.2, "upper_mark_eV": -3.1}, "Al 3p": {"electrons_per_atom": 2.6, "centre_eV": -4.55, "lower_mark_eV": -8.7, "upper_mark_eV": -0.9}}, "states_at_the_fermi_level_per_eV_per_atom": 0.33, "mean_states_per_eV_per_atom_in_ranges_from_the_fermi_level": {"−1.5 to 0 eV": 0.27, "−0.3 to 0 eV": 0.34, "0 to 0.3 eV": 0.33, "0 to 1.5 eV": 0.32}, "shares_at_the_fermi_level_percent": {"Al 3p": 37, "Cu 3d": 18, "the rest": 44}, "states_at_the_fermi_level_per_eV_per_atom_of_its_element": {"Cu 3d": 0.12, "Al 3p": 0.25}}, "structure": {"origin_choice": 2, "cell": {"a": 3.688, "c": 7.749}, "sites": [["Cu", "4a", 0, 0.75, 0.125], ["Al", "4b", 0, 0.25, 0.375]], "relaxed_in": "r²SCAN", "starting_structure": "a calculated one from the Alexandria database"}, "ground_state": {"method": "r²SCAN", "program": "our DFT code", "energy_above_hull_meV_per_atom": 103, "magnetic_order": "none"}, "notes_on_the_results": {"notes": ["Within 1.5 eV of the Fermi level the density of states, per eV and atom and averaged over about 0.1 eV, is highest (0.35) at −0.10 eV. Within 1.5 eV of the Fermi level it is lowest (0.20) at −1.25 eV.", "The rest of the states lies in shells that aren't named, such as most elements' outer s, or in no orbital, as between the atoms. At the Fermi level it is so large that the named shells are a poor description. Most metals' empty p shells aren't projected on, so their neighbours' counts and shares take in part of that weight.", "The remaining notes are on the crystal's structure and ground state.", "The crystal lies 103 meV per atom above another structure of this formula, a measured one (COD 9017528) in space group C2/m."]}, "run_times": {"this_property": ["Our DFT code, r²SCAN single point with density of states (4 atoms, 11×11×11 k-mesh, 20×20×20 k-mesh for the density of states): 15 s on 4 vCPUs (AMD EPYC)."]}}